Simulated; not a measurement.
{"formula": "Cs2CuCmCl6", "space_group": "Fm-3m", "property": "refractive index and optical absorption", "method": {"name": "r²SCAN+rVV10 by independent particles, moved to HSE06's gap, without excitons, local fields, phonons or spin–orbit coupling", "program": "dft", "known_error": "We have no test on magnets, and in our tests on 54 other crystals with direct gaps over 1.2 eV, it missed the refractive index measured below the gap by 3% on average."}, "notes": ["Spin–orbit coupling, which is left out, narrows the band gap by an estimated 0.14 eV, and may move the onsets by as much.", "The onsets share the error of HSE06's gap. We have no test on such magnets, and in our tests on four magnetic dioxides of actinides HSE06 missed the measured gap by 0.3 eV on average.", "The remaining notes are on the crystal's structure and ground state.", "Nearly all the compounds of Cm from which the hull is built are copies of like elements' compounds, so a missing competing phase is likelier than usual.", "r²SCAN binds monovalent Cu in halides too weakly against divalent Cu and the metal, by 0.3 to 0.5 eV for each Cu atom in our tests against measurement. So it makes the real CuCl, CuBr and CuI unstable, and halides with less Cu too stable.", "The gap of a halide in r²SCAN+rVV10 is typically 25 to 35% too narrow, by our tests.", "With spin–orbit coupling a gap in r²SCAN+rVV10 is usually too narrow, so it needn't be nearer the real one than the gap without.", "r²SCAN+rVV10 can choose the wrong magnetic order, or give one to a crystal that really has none."], "caution": "Some of these results are doubtful; see the notes after them.", "structure": {"cell": {"a": 10.421}, "sites": [["Cs", "8c", 0.25, 0.25, 0.25], ["Cu", "4a", 0, 0, 0], ["Cm", "4b", 0.5, 0.5, 0.5], ["Cl", "24e", 0.242, 0, 0]], "relaxed_in": "r²SCAN+rVV10", "starting_structure": "a guess, made by putting other elements into another crystal's structure, with its cell estimated from like compounds, by learned potentials and a fit to DFT's volumes"}, "values": {"refractive_index_at_long_wavelengths": 1.76, "electronic_permittivity": 3.11, "refractive_index_at_589_nm": 1.79, "abbe_number": 41, "onset_of_direct_absorption_at_1_per_μm_eV": 4.51, "onset_above_band_gap_eV": 0.27, "onset_of_direct_absorption_at_10_per_μm_eV": 4.63, "direct_absorption_at_589_nm_per_μm": 0, "efficiency_of_an_ideal_solar_cell_0.5_μm_thick_by_direct_absorption_percent": 0.0}, "ground_state": {"method": "r²SCAN+rVV10", "program": "dft", "energy_above_hull_meV_per_atom": 25, "magnetic_order": "antiferromagnetic", "kind_of_order_is_decided_in_this_method": false}, "notes_on_the_results": {"notes": ["Every transition is moved up by 2.47 eV, which makes the least direct gap 4.28 eV, as in HSE06. The band gap in HSE06 is 4.23 eV, and without phonons nothing is absorbed between the two.", "The transition across r²SCAN+rVV10's least direct gap is forbidden or nearly so: its Kane energy 2|p|²/m is under 0.01 eV. No transition at that point up to 3.0 eV higher has a mean Kane energy of 1 eV.", "The polarisations' onsets lie close together: their spread, from where one reaches 1 per μm to where all do, is 0.02 eV.", "Up to 11 eV, the mean ε₂, smoothed by 0.1 eV, has peaks of 1.1 at 4.7 eV, 1.6 at 6.3 eV, 4.3 at 8.4 eV and 3.0 at 10.0 eV.", "The shift exceeds the gap that it corrects, so the strength of the absorption near the edge is uncertain. Where that absorption is strong, the index is uncertain too, even at long wavelengths. In a magnet one shift for all transitions is crude, and those within an ion's own shell, which colour many such crystals, are missing. If p, d or f levels of Cm form a band edge, spin–orbit coupling mixes them, which can brighten a weak or forbidden transition, though not one that parity forbids. r²SCAN+rVV10 misplaces the f levels of Cm, so the transitions from or to them are unreliable.", "The order of its spins splits polarisations that the given structure makes alike, so the spread of the onsets is unsure, and the birefringence may owe something to that order.", "The remaining notes are on the crystal's structure and ground state.", "The magnetic order is undecided, since the lowest states are too close to rank with confidence. The spins lie 7.4 Å or more apart and hardly couple, so they would be paramagnetic at all but the lowest temperatures."]}, "run_times": {"this_property": ["HSE06 single point with band energies (20 atoms, 16 k-points, bands at 2 k-points, spin-polarised): 4.0 min on 16 vCPUs (Intel Xeon).", "r²SCAN+rVV10 single point with independent-particle optics, 2 runs (20 atoms, 64 k-points, spin-polarised): 67 s (1 k-point for the optics, 61 empty bands) and 9.8 min (125 empty bands, k·p interpolation between the k-points) on 16 vCPUs (Intel Xeon).", "Together these used 4.0 vCPU-hours."]}}